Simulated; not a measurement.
{"formula": "AgTaO3", "space_group": "R3c", "property": "relaxed structure and ground state", "method": {"name": "SCAN", "program": "VASP 6.6.1", "in_general": "The crystal is relaxed with density functional theory in VASP, a plane-wave PAW code, using SCAN, a meta-GGA functional, with spin. DFT starts from a learned potential's guess (PET-MAD or PET-OMat) where that lies near the starting structure, and from the starting structure too where the guess goes far. A few collinear magnetic orders are tried wherever a moment survives, and the relaxation keeps the starting symmetry unless such an order lowers it. All this is at 0 K, for perfectly ordered crystals, without zero-point energy, spin–orbit coupling, a Hubbard U or long-range dispersion forces. VASP gives the energies, forces and stresses, and our own optimiser moves the atoms and the cell, with the stress corrected for the finite cutoff."}, "structure": {"cell": {"a": 5.507, "c": 13.744}, "sites": [["Ag", "6a", 0, 0, 0], ["Ta", "6a", 0, 0, 0.253], ["O", "18b", -0.0012, 0.4404, 0.4953]], "relaxed_in": "SCAN", "starting_structure": "a measured one from the Crystallography Open Database", "before_relaxation": {"space_group": "R3c", "cell": {"a": 5.528, "c": 13.716}, "sites": [["Ag", "6a", 0, 0, 0], ["Ta", "6a", 0, 0, 0.2492], ["O", "18b", 0.0097, 0.4499, 0.4982]]}}, "values": {"volume_Å3_per_atom": 12.03, "density_g_per_cm3": 9.3, "formation_energy_eV_per_atom": -2.192, "band_gap_eV": 2.46, "least_direct_gap_eV": 2.55, "magnetic_order": "none"}, "measured": ["Measured at an unlisted temperature: a = 5.528 Å and c = 13.716 Å (Zeitschrift für Kristallographie 177, 53, 1986; COD 8103400). The relaxed volume is 0.6% smaller. In the measured cell, the relaxed fractional coordinates put every atom within 0.07 Å of its measured place."], "notes_on_the_results": {"notes": ["Relaxed AgTaO₃: space group R3c, 10 atoms in the primitive cell, 12.03 Å³ per atom, 9.30 g/cm³", "Neighbours: Ag has 9 O (3 at 2.43, 3 at 2.75 and 3 at 2.86 Å) [3 more O at 3.08 Å]. Ta has 6 O (3 at 1.93 and 3 at 2.04 Å) [TaO₆ octahedron, angles 86 to 94°]. O has 2 Ta at 1.93 and 2.04 Å (160° apart) and 3 Ag (1 at 2.43, 1 at 2.75 and 1 at 2.86 Å). The shortest Ag–Ta distance is 3.37 Å, Ag–Ag 3.92 Å and Ta–Ta 3.92 Å.", "Formation energy: −2.192 eV per atom, from fcc Ag (space group Fm-3m), bcc Ta (space group Im-3m) and O₂ molecules.", "Magnetism: no moments survive from a start with parallel spins.", "Band gap (SCAN): 2.46 eV, indirect, from a point near k = (0.53, 0, 0.11) to the zone-boundary point k = (0, 0.5, 1). The least direct gap is 2.55 eV, at the zone-boundary point k = (0, 0.5, 1). Here k is in the reciprocal axes of the conventional cell."]}, "run_times": {"this_calculation": ["VASP, SCAN single point (10 atoms, 50 k-points, spin-polarised, light settings): 2.4 min on 4 vCPUs (AMD EPYC).", "The learned potential PET-OMat, finite-difference Hessian to precondition DFT's relaxation, 2 runs (10 atoms): 9 to 11 s each on 4 vCPUs (AMD EPYC).", "VASP, SCAN relaxation (10 atoms, 50 k-points, 8 steps): 17 min on 4 vCPUs (AMD EPYC).", "VASP, SCAN relaxation (10 atoms, 196 k-points, 3 steps): 3.5 min on 16 vCPUs (Intel Xeon).", "VASP, SCAN single point with band energies (10 atoms, 4×4×4 k-mesh, bands at 80 k-points): 9.2 min on 4 vCPUs (AMD EPYC).", "Together these used 2.9 vCPU-hours."]}}